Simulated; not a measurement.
{"formula": "V3S", "space_group": "I-42m", "property": "Raman spectrum", "method": {"name": "harmonic modes at Γ, from force constants by perturbation theory in r²SCAN", "program": "The DFT code, with our own scripts for the modes and their symmetries", "known_error": "In our tests on 8 metals, half of 23 measured Raman lines were met within 2.1%, but three were 13 to 15% off."}, "notes": ["Only a few kinds of bond are examined in naming a mode's motion, so it may also stretch others.", "The lines' areas aren't calculated.", "The k-points can move a metal's low modes far: in our tests a denser mesh raised one by half in one metal, and made a large imaginary one real in another.", "The remaining notes are on the crystal's structure and ground state.", "A real form can lie above another if it is made at high pressure or temperature. DFT can also misrank two forms, as r²SCAN puts rutile above anatase, and hcp Co above bcc."], "caution": "Some of these results are doubtful; see the notes after them.", "values": {"lines_allowed_by_symmetry": 28, "strongest_line_cm-1": null, "strongest_line_percent_of_area": null, "strongest_line_efficiency_1e-9_per_cm_per_sr": null, "total_efficiency_1e-9_per_cm_per_sr": null, "lines": [{"frequency_cm-1": 131, "symmetry": "B2", "kinetic_energy_and_motion": "V 72%, S 28%"}, {"frequency_cm-1": 149, "symmetry": "E", "kinetic_energy_and_motion": "V 79%, S 21%"}, {"frequency_cm-1": 163, "symmetry": "E", "kinetic_energy_and_motion": "V 75%, S 25%"}, {"frequency_cm-1": 163, "symmetry": "A1", "kinetic_energy_and_motion": "V 100%"}, {"frequency_cm-1": 181, "symmetry": "B1", "kinetic_energy_and_motion": "V 72%, S 28%"}, {"frequency_cm-1": 197, "symmetry": "E", "kinetic_energy_and_motion": "V 79%, S 21%"}, {"frequency_cm-1": 199, "symmetry": "B2", "kinetic_energy_and_motion": "V 89%"}, {"frequency_cm-1": 208, "symmetry": "B2", "kinetic_energy_and_motion": "V 98%"}, {"frequency_cm-1": 213, "symmetry": "A1", "kinetic_energy_and_motion": "V 94%"}, {"frequency_cm-1": 216, "symmetry": "E", "kinetic_energy_and_motion": "V 93%"}, {"frequency_cm-1": 239, "symmetry": "E", "kinetic_energy_and_motion": "V 97%"}, {"frequency_cm-1": 250, "symmetry": "A1", "kinetic_energy_and_motion": "V 90%"}, {"frequency_cm-1": 251, "symmetry": "E", "kinetic_energy_and_motion": "V 96%"}, {"frequency_cm-1": 257, "symmetry": "B2", "kinetic_energy_and_motion": "V 99%"}, {"frequency_cm-1": 262, "symmetry": "B1", "kinetic_energy_and_motion": "V 100%"}, {"frequency_cm-1": 273, "symmetry": "E", "kinetic_energy_and_motion": "V 94%"}, {"frequency_cm-1": 276, "symmetry": "B2", "kinetic_energy_and_motion": "V 100%"}, {"frequency_cm-1": 282, "symmetry": "E", "kinetic_energy_and_motion": "V 93%"}, {"frequency_cm-1": 295, "symmetry": "B1", "kinetic_energy_and_motion": "V 97%"}, {"frequency_cm-1": 301, "symmetry": "A1", "kinetic_energy_and_motion": "V 100%"}, {"frequency_cm-1": 310, "symmetry": "A1", "kinetic_energy_and_motion": "V 97%"}, {"frequency_cm-1": 336, "symmetry": "B2", "kinetic_energy_and_motion": "S 65%, V 35%; stretches V–S"}, {"frequency_cm-1": 354, "symmetry": "E", "kinetic_energy_and_motion": "V 57%, S 43%; stretches V–S"}, {"frequency_cm-1": 407, "symmetry": "A1", "kinetic_energy_and_motion": "S 81%, V 19%; stretches V–S"}, {"frequency_cm-1": 415, "symmetry": "E", "kinetic_energy_and_motion": "S 74%, V 26%; stretches V–S"}, {"frequency_cm-1": 416, "symmetry": "B1", "kinetic_energy_and_motion": "S 68%, V 32%; stretches V–S"}, {"frequency_cm-1": 424, "symmetry": "B2", "kinetic_energy_and_motion": "S 75%, V 25%; stretches V–S"}, {"frequency_cm-1": 444, "symmetry": "E", "kinetic_energy_and_motion": "S 72%, V 28%; stretches V–S"}], "optical_modes_by_where_symmetry_allows_them": {"Raman": "6A1 + 4B1", "Raman and infrared": "7B2 + 11E", "neither Raman nor infrared": "6A2"}}, "structure": {"cell": {"a": 9.399, "c": 4.523}, "sites": [["V", "8f", 0.3578, 0, 0], ["V", "8i", 0.0914, 0.0914, 0.2381], ["V", "8i", 0.2001, 0.2001, 0.7403], ["S", "8g", 0.2882, 0, 0.5]], "relaxed_in": "r²SCAN", "starting_structure": "a measured one from the Crystallography Open Database"}, "ground_state": {"method": "r²SCAN", "program": "dft", "energy_above_hull_meV_per_atom": 43, "magnetic_order": "none"}, "notes_on_the_results": {"notes": ["In r²SCAN the crystal has no gap, so any laser would be in resonance.", "A separate calculation of its harmonic spectrum, by frozen waves, found no imaginary mode at its own wavevectors.", "The remaining notes are on the crystal's structure and ground state.", "Another structure of this formula, one from the Materials Project in space group P4_2/nbc, lies 12 meV per atom below the crystal."]}, "run_times": {"this_property": ["r²SCAN DFPT Γ-point phonons with their ground state (16 atoms, 648 k-points): 65 min on 16 vCPUs (AMD EPYC)."]}}